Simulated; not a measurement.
{"formula": "CaIr6Al12", "space_group": "R-3m", "property": "Mössbauer parameters", "of": {"nucleus": "193Ir"}, "method": {"name": "r²SCAN", "program": "dft", "known_error": "These runs use's own PAW data, which differ from the ground state's."}, "notes": ["Spin–orbit coupling is left out, which can move the gradients at and beside Ir. In our tests it moved some heavy elements' by next to nothing, and Bi's in Bi₂Se₃ by over half.", "Where the asymmetry is near 1, the signs and Vzz's axis say little."], "values": {"sites": {"Ir": {"isomer_shift_mm_per_s": 0.77, "quadrupole_splitting_mm_per_s": 1.51, "Vzz_1e21_V_per_m2": 8.49, "asymmetry": 0.99}}}, "structure": {"cell": {"a": 11.442, "c": 8.463}, "sites": [["Ca", "3a", 0, 0, 0], ["Ir", "18h", 0.1369, 0.8631, 0.594], ["Al", "18g", 0.38, 0, 0.5], ["Al", "18h", 0.0938, 0.9062, 0.3191]], "relaxed_in": "r²SCAN", "starting_structure": "a guess, made by putting other elements into a known structure and scaling its cell"}, "ground_state": {"method": "r²SCAN", "program": "dft", "energy_above_hull_meV_per_atom": 121, "magnetic_order": "none"}, "notes_on_the_results": {"notes": ["The parameters are for atoms at rest. Velocities are for the γ ray of 73 keV. The splitting has the sign of eQVzz, for the ground level's tabulated quadrupole moment Q of +751 mb (Stone, IAEA, INDC(NDS)-0833, 2021).", "At Ir the asymmetry is so near 1 that the quadrupole splitting and Vzz have no sign.", "By Löwdin's projections in the DFT code, Ir's d orbitals hold 8.27 electrons, and dxy + dx²−y² − (dxz + dyz)/2 − dz² is −0.06, with z along the axis of Vzz. These counts move charge from anions to cations, so they compare only between sites with like neighbours, and to about 0.03 electron. A positive imbalance makes Vzz more positive, but uneven p orbitals, which aren't counted, often outweigh it.", "The isomer shift is against Ir metal, from the density at the nucleus by a straight line that is fitted to the measured shifts of 7 sites. So few sites make the known error itself unsure, and five of them are complex ions, which we calculated in salts of our own choice."]}, "run_times": {"this_property": ["r²SCAN single point with electric field gradients (19 atoms, 9×9×9 k-mesh): 61 s on 4 vCPUs (Intel Xeon).", "r²SCAN single point with electric field gradients on a coarser k-mesh as a check (19 atoms, 7×7×7 k-mesh): 83 s on 4 vCPUs (Intel Xeon).", "r²SCAN single point (19 atoms, 7×7×7 k-mesh): 10 s on 16 vCPUs (AMD EPYC).", "Together these used 12 vCPU-minutes."]}}